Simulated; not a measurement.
{"formula": "LiUO3", "space_group": "R3c", "property": "Bader charges", "method": {"name": "r²SCAN+U (U = 1 eV on uranium), with Bader's analysis of the density", "program": "our DFT code", "known_error": "In our tests on over 100 crystals, our DFT code's and VASP's mean charges of an element differed by 0.01 e in the median, and by about 0.3 e at most, in perchlorates, where our DFT code's match a calculation with all the electrons."}, "notes": ["A Bader charge is not an oxidation state: in a salt it's usually smaller, and in an alloy it also counts how the atoms share the space.", "Our own script averages the atoms' charges, and gives any maximum of the density on a bond between two like atoms of a non-metal or metalloid to those atoms.", "The values leave out spin–orbit coupling.", "The remaining notes are on the crystal's structure and ground state.", "The ground state's moments on uranium are the spins alone, without the orbital moments that spin–orbit coupling brings. The real moments on uranium, and their order, may be quite different, or they may vanish.", "In our tests on UO₂, CeO₂ and CeF₃, the gap in r²SCAN+U was about 1 to 3 eV too narrow (against the measured gaps in Chen and Kaltsoyannis, J. Phys. Chem. C 126, 11426, 2022; Lukens et al., Chemical Science, 2023; and Itoh et al., Journal of Luminescence, 2009).", "With spin–orbit coupling a gap in r²SCAN+U is usually too narrow, so it needn't be nearer the real one than the gap without.", "r²SCAN+U can choose the wrong magnetic order, or give one to a crystal that really has none."], "values": {"mean_charges_e": {"Li": 0.9, "U": 2.87, "O": -1.26}, "mean_basin_volumes_Å3": {"Li": 3.3, "U": 15.4, "O": 15.1}}, "structure": {"cell": {"a": 5.431, "c": 15.048}, "sites": [["Li", "6a", 0, 0, 0], ["U", "6a", 0, 0, 0.2333], ["O", "18b", 0.0241, 0.3414, 0.3136]], "relaxed_in": "r²SCAN+U (U = 1 eV on uranium)", "starting_structure": "a calculated one from the Materials Project"}, "ground_state": {"method": "r²SCAN+U", "program": "our DFT code", "energy_above_hull_meV_per_atom": 0, "magnetic_order": "antiferromagnetic"}, "run_times": {"this_property": ["Our DFT code, r²SCAN+U single point with Bader charges (10 atoms, 7×7×7 k-mesh, spin-polarised): 31 s on 16 vCPUs (AMD EPYC)."]}}